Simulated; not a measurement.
{"property": "hyperfine couplings of a paramagnetic defect, as ESR and ENDOR would see them", "host": "4H-SiC", "formula": "SiC", "defect": "an interstitial O next to an interstitial O", "symbol": "O_i–O_i", "charge": 1, "spin_S": "1/2", "method": "Every coupling is calculated by DFT, and not measured, in the plane-wave PAW program VASP 6.6.1 (a patched build), with the tensors as in Szász, Hornos, Marsman and Gali (Phys. Rev. B 88, 075202). Each is under its method's name: the screened hybrid HSE06; DD-PBE0, an unscreened hybrid with a share of 1/ε∞ = 0.151 of exact exchange (with ε∞ from r²SCAN in our DFT code); the meta-GGA r²SCAN; or the GGA PBEsol. With less exact exchange a trapped carrier tends to spread further. The cell has 160 sites, on r²SCAN's lattice from our DFT code, with the Γ point alone, a cutoff of 400 eV and the PAW files C, O and Si_GW. The starting structure and the spin came from an earlier search over sites, shapes and spins, in r²SCAN and HSE06 in our DFT code. HSE06 relaxed it at that spin, aiming at forces under 0.05 eV/Å. Each method was then made self-consistent at that one structure and spin, from HSE06's orbitals. To show the one k-point's error, which is probably smaller in the hybrids, PBEsol was also run on a 2×2×2 Monkhorst–Pack mesh. The contact term includes VASP's perturbative term for the core's polarisation at C and O, which VASP finds with a GGA's potential in every method. It leaves out the frozen core's polarisation at Si. The calculation is scalar-relativistic, with no spin–orbit coupling, and so has no g shift and no orbital term. It has no vibrations either. Nuclear spins, moments and abundances are from EasySpin's table, after Stone (IAEA INDC(NDS)-0658 and 0650).", "lab_check": "For nuclei other than transition-metal guests' own, the method passed its check against 73 measured couplings of 45 centres: HSE06's median error in a coupling's size was 7%, with 65 within 30%. DD-PBE0's was 7%, r²SCAN's 10% and PBEsol's 19%. HSE06's median error in 16 measured quadrupole couplings' sizes was 8%, and 58 of 71 centres had the point group of their source's model. Signs weren't checked, and many of the measured values were read from abstracts or from others' tables. Another 8 measured centres have no finished calculation.", "known_error": "In tests in HSE06 on a few centres, the largest coupling of the atom with the most spin changed by up to 7% in a cell twice as large (5 centres, in SiC, AlN, Si₃N₄ and HfO₂), by up to 3% with a higher cutoff and finer grids (9 centres), and by under 1% when relaxed further (10). In the first two of those tests, weaker couplings changed by up to 11% and 6%. All of those were at the Γ point. For five more centres in smaller cells of InGaZnO₄, In₂O₃ and ZnO, three of them at a mean-value point, the higher cutoff and finer grids changed none by over 4%. In narrower gaps the spin reaches further, and the errors are larger: for Se⁺ in Si, in PBEsol, 512 sites on a mesh changed the nearest Si's coupling by about 20%, and a weaker one by over a factor of two. Each PAW file was tested on a few small radicals or free ions, against all-electron X2C in PySCF in the same functional, with the coupling's operator by our own code. Each isotope below has VASP's error in a for the worst test with s-like spin, and for the worst with pure p or d spin, whose a comes from polarisation alone, where there was such a test. Those errors are percentages of the all-electron HSE06 value, and a positive one lies on the side away from zero. With p or d spin, much of r²SCAN's and PBEsol's difference from HSE06 in a is this error in the core's treatment, so b and the atoms' spins compare the functionals more fairly. The field gradients weren't tested in that way. Quadrupole couplings of B, Zn, Ga, Ge and In may be somewhat off. Searching 61 defects again, with three times the random moves, found a lower state at 7 of their 183 stable charges (4%).", "definitions": "Couplings are for H = S·A·I, with the state's whole spin S, and include the sign of the isotope's magnetic moment. The isotropic part a is the contact term. The axial part b is half of the dipolar principal value of largest size, so an axial tensor has a + 2b along its axis and a − b across it. At g = 2, 28.0 MHz splits a line by 1 mT. Vzz is the electric field gradient's principal value of largest size, and η is |Vxx − Vyy|/|Vzz|. In the methods other than HSE06, b and Vzz are from the principal values whose axes lie nearest to HSE06's. An atom's spin is the net spin, in electrons, of all the space that is nearer to it than to any other atom, so a vacancy's is shared among its neighbours. The parts by angular momentum are those within its PAW sphere, which misses much of a diffuse orbital and can take in some of a neighbour's. Places are in Å from the defect's middle. They and the axes are in the Cartesian frame of the primitive cell below. A small v is a vacancy.", "notes": ["In the search this charge was never the lowest, at any Fermi level in the gap, so it would be seen only out of equilibrium, as after light or irradiation."], "structure_in_HSE06": {"in_words": "One O lies between the sites, with 1 C at 1.42 Å and 1 Si at 1.58 Å. One O lies 0.89 Å from a 4-fold site of C, with 1 C at 1.39 Å and 2 Si at 1.70 to 1.71 Å. Those two atoms are 2.29 Å apart. Of the host's other atoms, these have drawn apart: Si–C from 1.89 to 2.53 Å, Si–C from 1.89 to 2.61 Å and Si–C from 1.90 to 2.72 Å.", "atoms_as_element_x_y_z_spin": ["O 0.29 0.17 1.10 0.04", "O -0.29 -0.17 -1.10 0.04", "C -1.27 -0.74 -0.29 0.71", "C 0.70 0.40 2.43 0.01", "Si 0.99 0.57 -0.27 0.02", "Si -0.72 -0.42 -2.74 0.01", "Si -0.88 -0.51 2.86 0.00", "C 0.80 -1.38 -3.08 0.00", "C -0.79 1.38 -3.08 0.00"]}, "spin_on_all_atoms_by_element": {"HSE06": {"C": 0.85, "O": 0.07, "Si": 0.08}, "DD-PBE0": {"C": 0.84, "O": 0.07, "Si": 0.09}, "r²SCAN": {"C": 0.85, "O": 0.07, "Si": 0.07}, "PBEsol": {"C": 0.81, "O": 0.08, "Si": 0.11}, "PBEsol on the mesh": {"C": 0.81, "O": 0.08, "Si": 0.11}}, "isotopes": {"¹⁷O": {"I": "5/2", "γ/2π_MHz/T": -5.774, "Q_barn": -0.0256, "natural_abundance_percent": 0.038, "tests_on_radicals": {"with s-like spin": {"all_electron_a_in_HSE06_MHz": -275, "VASP's_error_percent": {"HSE06": 3, "r²SCAN": 15, "PBEsol": 6}}, "with pure p spin": {"all_electron_a_in_HSE06_MHz": -58.8, "VASP's_error_percent": {"HSE06": 5, "r²SCAN": 69, "PBEsol": 19}}, "VASP's_error_in_b_in_HSE06_percent": 2}}, "¹³C": {"I": "1/2", "γ/2π_MHz/T": 10.708, "natural_abundance_percent": 1.07, "tests_on_radicals": {"with s-like spin": {"all_electron_a_in_HSE06_MHz": 288, "VASP's_error_percent": {"HSE06": 1, "r²SCAN": 9, "PBEsol": 5}}, "with pure p spin": {"all_electron_a_in_HSE06_MHz": 83.2, "VASP's_error_percent": {"HSE06": 5, "r²SCAN": 40, "PBEsol": 19}}, "VASP's_error_in_b_in_HSE06_percent": 3}}, "²⁹Si": {"I": "1/2", "γ/2π_MHz/T": -8.465, "natural_abundance_percent": 4.6832, "tests_on_radicals": {"with s-like spin": {"all_electron_a_in_HSE06_MHz": -416, "VASP's_error_percent": {"HSE06": 1, "r²SCAN": -5, "PBEsol": 2}}, "with pure p spin": {"all_electron_a_in_HSE06_MHz": -145, "VASP's_error_percent": {"HSE06": 3, "r²SCAN": -15, "PBEsol": 8}}, "VASP's_error_in_b_in_HSE06_percent": -1}}}, "about_the_shells": "No symmetry was imposed on the runs. The approximate point group has those of the crystal's operations that keep the nearby atoms within 0.07 Å (0.2 Å in a flexible network, if its bonds match), and the main spins and their couplings within 15%, in HSE06 or on a mesh if one was run. Spins and tensors are averaged over it, since the supercell and its k-point often have less symmetry than the defect. Where they split like nuclei by more than that, the group found is too low. A shell is the nuclei of one element that lie about as far from the defect's middle and whose principal values match within about 5% of the largest, by symmetry or by chance. Its values are their mean, and its place, neighbours and axis are those of one of them. Only the defect's own atoms, those with the most spin and the most strongly coupled are given, and none that lies nearly as close to the defect's image in the next cell. The values are for one frozen structure, whose spin can be gathered on fewer atoms than ESR finds. A real centre that hops or tunnels between like distortions shows their average, and one on another of the host's sites may differ.", "approximate_point_group": "Cs", "shells": [{"nucleus": "¹⁷O", "count": 1, "role": "the defect's own", "place_Å": "0.29 0.17 1.10", "from_the_nearest_atom_with_the_most_spin_Å": 2.27, "neighbours": "1 C at 1.42 Å and 1 Si at 1.58 Å", "spin_on_each_atom": {"HSE06": 0.037, "DD-PBE0": 0.037, "r²SCAN": 0.036, "PBEsol": 0.04, "PBEsol on the mesh": 0.039}, "spin_in_its_sphere_in_HSE06": {"s": 0.006, "p": 0.023}, "isotropic_a_MHz": {"HSE06": -55.5, "DD-PBE0": -55.8, "r²SCAN": -59.3, "PBEsol": -57.3, "PBEsol on the mesh": -56.7}, "core's_part_of_a_in_HSE06_MHz": 3.04, "axial_b_MHz": {"HSE06": -5.03, "DD-PBE0": -5.11, "r²SCAN": -5.06, "PBEsol": -5.36, "PBEsol on the mesh": -5.15}, "principal_values_in_HSE06_MHz": [-65.6, -50.7, -50.2], "axis_of_b_in_HSE06": "0.86 0.50 0.13", "quadrupole_coupling_eQVzz/h_MHz": {"HSE06": -8.49, "DD-PBE0": -8.4, "r²SCAN": -8.39, "PBEsol": -8.04, "PBEsol on the mesh": -8.05}, "η_in_HSE06": 0.51}, {"nucleus": "¹⁷O", "count": 1, "role": "the defect's own", "place_Å": "-0.29 -0.17 -1.10", "from_the_nearest_atom_with_the_most_spin_Å": 1.39, "neighbours": "1 C at 1.39 Å and 2 Si at 1.70 to 1.71 Å", "spin_on_each_atom": {"HSE06": 0.037, "DD-PBE0": 0.038, "r²SCAN": 0.038, "PBEsol": 0.038, "PBEsol on the mesh": 0.039}, "spin_in_its_sphere_in_HSE06": {"s": 0.001, "p": 0.013}, "isotropic_a_MHz": {"HSE06": -14.8, "DD-PBE0": -15.5, "r²SCAN": -24.3, "PBEsol": -15.7, "PBEsol on the mesh": -16.0}, "core's_part_of_a_in_HSE06_MHz": 2.52, "axial_b_MHz": {"HSE06": -6.02, "DD-PBE0": -5.96, "r²SCAN": -5.69, "PBEsol": -5.84, "PBEsol on the mesh": -5.91}, "principal_values_in_HSE06_MHz": [-26.9, -9.22, -8.43], "axis_of_b_in_HSE06": "0.57 0.33 0.75", "quadrupole_coupling_eQVzz/h_MHz": {"HSE06": 9.37, "DD-PBE0": 9.31, "r²SCAN": 9.28, "PBEsol": 9.0, "PBEsol on the mesh": 9.01}, "η_in_HSE06": 0.64}, {"nucleus": "¹³C", "count": 1, "role": "the one with the most spin in HSE06", "place_Å": "-1.27 -0.74 -0.29", "neighbours": "1 O at 1.39 Å and 2 Si at 1.81 Å", "spin_on_each_atom": {"HSE06": 0.711, "DD-PBE0": 0.692, "r²SCAN": 0.708, "PBEsol": 0.634, "PBEsol on the mesh": 0.631}, "spin_in_its_sphere_in_HSE06": {"s": 0.028, "p": 0.4}, "isotropic_a_MHz": {"HSE06": 106, "DD-PBE0": 95.2, "r²SCAN": 165, "PBEsol": 76.7, "PBEsol on the mesh": 75.3}, "core's_part_of_a_in_HSE06_MHz": -86.1, "axial_b_MHz": {"HSE06": 74.8, "DD-PBE0": 73.3, "r²SCAN": 77.0, "PBEsol": 66.4, "PBEsol on the mesh": 66.2}, "principal_values_in_HSE06_MHz": [255, 33.1, 28.6], "axis_of_b_in_HSE06": "0.50 0.29 0.81"}, {"nucleus": "²⁹Si", "count": 1, "place_Å": "-0.72 -0.42 -2.74", "from_the_nearest_atom_with_the_most_spin_Å": 2.53, "neighbours": "1 O at 1.71 Å and 3 C at 1.84 to 1.86 Å", "spin_on_each_atom": {"HSE06": 0.006, "DD-PBE0": 0.007, "r²SCAN": 0.006, "PBEsol": 0.009, "PBEsol on the mesh": 0.009}, "spin_in_its_sphere_in_HSE06": {"s": 0.003, "d": 0.004}, "isotropic_a_MHz": {"HSE06": -30.3, "DD-PBE0": -31.5, "r²SCAN": -32.5, "PBEsol": -35.1, "PBEsol on the mesh": -33.1}, "axial_b_MHz": {"HSE06": -0.9, "DD-PBE0": -0.9, "r²SCAN": -0.83, "PBEsol": -0.91, "PBEsol on the mesh": -0.92}, "principal_values_in_HSE06_MHz": [-32.1, -29.7, -29.1], "axis_of_b_in_HSE06": "-0.08 -0.04 1.00"}, {"nucleus": "²⁹Si", "count": 1, "place_Å": "0.99 0.57 -0.27", "from_the_nearest_atom_with_the_most_spin_Å": 2.61, "neighbours": "2 O at 1.58 to 1.70 Å and 2 C at 1.78 Å", "spin_on_each_atom": {"HSE06": 0.018, "DD-PBE0": 0.019, "r²SCAN": 0.019, "PBEsol": 0.022, "PBEsol on the mesh": 0.022}, "spin_in_its_sphere_in_HSE06": {"s": 0.002, "p": 0.015, "d": 0.001}, "isotropic_a_MHz": {"HSE06": -18.9, "DD-PBE0": -19.1, "r²SCAN": -21.9, "PBEsol": -19.3, "PBEsol on the mesh": -19.1}, "axial_b_MHz": {"HSE06": -5.23, "DD-PBE0": -5.46, "r²SCAN": -5.37, "PBEsol": -5.97, "PBEsol on the mesh": -5.97}, "principal_values_in_HSE06_MHz": [-29.4, -14.3, -13.1], "axis_of_b_in_HSE06": "0.66 0.38 0.65"}, {"nucleus": "²⁹Si", "count": 2, "place_Å": "-0.88 -2.41 0.29", "from_the_nearest_atom_with_the_most_spin_Å": 1.81, "neighbours": "4 C at 1.81 to 1.89 Å", "spin_on_each_atom": {"HSE06": 0.006, "DD-PBE0": 0.008, "r²SCAN": 0.003, "PBEsol": 0.011, "PBEsol on the mesh": 0.011}, "spin_in_its_sphere_in_HSE06": {"s": -0.003, "p": -0.011, "d": 0.011}, "isotropic_a_MHz": {"HSE06": 25.6, "DD-PBE0": 22.2, "r²SCAN": 27.5, "PBEsol": 16.2, "PBEsol on the mesh": 16.9}, "axial_b_MHz": {"HSE06": 1.08, "DD-PBE0": 0.93, "r²SCAN": 1.27, "PBEsol": 0.71, "PBEsol on the mesh": 0.7}, "principal_values_in_HSE06_MHz": [27.7, 24.9, 24.1], "axis_of_b_in_HSE06": "-0.11 0.79 -0.60"}, {"nucleus": "¹³C", "count": 2, "place_Å": "-0.83 -2.28 2.16", "from_the_nearest_atom_with_the_most_spin_Å": 2.93, "neighbours": "4 Si at 1.87 to 1.90 Å", "spin_on_each_atom": {"HSE06": 0.022, "DD-PBE0": 0.023, "r²SCAN": 0.023, "PBEsol": 0.025, "PBEsol on the mesh": 0.026}, "spin_in_its_sphere_in_HSE06": {"s": 0.002, "p": 0.013}, "isotropic_a_MHz": {"HSE06": 13.4, "DD-PBE0": 13.1, "r²SCAN": 14.6, "PBEsol": 12.6, "PBEsol on the mesh": 12.6}, "core's_part_of_a_in_HSE06_MHz": -2.31, "axial_b_MHz": {"HSE06": 2.66, "DD-PBE0": 2.72, "r²SCAN": 2.77, "PBEsol": 2.86, "PBEsol on the mesh": 2.92}, "principal_values_in_HSE06_MHz": [18.7, 10.9, 10.6], "axis_of_b_in_HSE06": "0.04 -0.34 0.94"}, {"nucleus": "¹³C", "count": 1, "place_Å": "-2.32 -1.34 -2.95", "from_the_nearest_atom_with_the_most_spin_Å": 2.93, "neighbours": "4 Si at 1.86 to 1.93 Å", "spin_on_each_atom": {"HSE06": 0.023, "DD-PBE0": 0.023, "r²SCAN": 0.023, "PBEsol": 0.026, "PBEsol on the mesh": 0.026}, "spin_in_its_sphere_in_HSE06": {"s": 0.002, "p": 0.01}, "isotropic_a_MHz": {"HSE06": 13.2, "DD-PBE0": 12.9, "r²SCAN": 15.5, "PBEsol": 12.4, "PBEsol on the mesh": 12.5}, "core's_part_of_a_in_HSE06_MHz": -1.8, "axial_b_MHz": {"HSE06": 2.48, "DD-PBE0": 2.52, "r²SCAN": 2.61, "PBEsol": 2.63, "PBEsol on the mesh": 2.63}, "principal_values_in_HSE06_MHz": [18.2, 10.8, 10.6], "axis_of_b_in_HSE06": "0.47 0.27 0.84"}], "agreement_between_methods": {"about": "Each is against HSE06. The overlap is 1 − Σ|s − s′|/Σ(|s| + |s′|) over all atoms, and is 1 where their spins are the same. The counts and the mean are over the shells above that have a principal value of 5 MHz or more in HSE06, and the mean is of the changes' sizes, in the principal value whose axis lies nearest to that of HSE06's largest.", "DD-PBE0": {"overlap_of_the_atoms'_spins": 0.98, "shells_with_the_same_sign_of_a": "8 of 8", "same_strongest_shell": true, "mean_change_in_the_largest_principal_value_percent": 4}, "r²SCAN": {"overlap_of_the_atoms'_spins": 0.99, "shells_with_the_same_sign_of_a": "8 of 8", "same_strongest_shell": true, "mean_change_in_the_largest_principal_value_percent": 14}, "PBEsol": {"overlap_of_the_atoms'_spins": 0.92, "shells_with_the_same_sign_of_a": "8 of 8", "same_strongest_shell": true, "mean_change_in_the_largest_principal_value_percent": 11}}, "host_crystal": {"space_group": "P6_3mc", "primitive_cell_Å": ["3.0779 0.0000 0.0000", "-1.5390 2.6655 0.0000", "0.0000 0.0000 10.0772"], "supercell_matrix": [[0, 4, 0], [2, -1, -1], [-5, -2, 0]], "nearest_image_Å": 12.3}, "run_times": ["a rough start in PBEsol or PBEsol+U, an HSE06 relaxation, and the couplings in HSE06 and then in the three other methods, and in PBEsol on a mesh, in VASP (162 atoms): 4,307 s on 16 vCPUs (AMD EPYC)."]}